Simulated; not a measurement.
{"formula": "Ba3SrS4", "space_group": "Cmmm", "property": "dielectric response", "method": {"name": "r²SCAN perturbation theory for the field, and r²SCAN+rVV10 finite displacements for the vibrations, at 0 K", "program": "dft", "known_error": "In our tests against measurements, in r²SCAN, electronic permittivities of main-group and closed-shell compounds were typically 4% too high (65 crystals), and static ones under 20 were 4% off (85, mostly measured at room temperature)."}, "notes": ["The indices and the reflectance, at normal incidence, hold well below the gap and above the vibrations, and the polarisability is by Clausius and Mossotti's relation. A single permittivity is a mean over directions, and the single index and the reflectance follow from the mean electronic permittivity. The principal indices are listed lowest first, and the birefringence is their spread.", "Tensors have x along a and y in the plane of a and b, and a Born tensor is that of the atom at its site's listed position, with a row for each direction of the field. An element's sites are numbered in the structure's order.", "The listed frequencies are harmonic, at Γ and transverse, with each degenerate set given once. Stability away from Γ wasn't calculated.", "The remaining notes are on the crystal's structure and ground state.", "The gap in r²SCAN+rVV10 is typically 20 to 30% too narrow, by our tests."], "structure": {"cell": {"a": 8.916, "b": 12.602, "c": 4.456}, "sites": [["Ba", "2a", 0, 0, 0], ["Ba", "4f", 0.25, 0.25, 0.5], ["Sr", "2b", 0.5, 0, 0], ["S", "4h", 0.2591, 0, 0.5], ["S", "4i", 0, 0.255, 0]], "relaxed_in": "r²SCAN+rVV10", "starting_structure": "a calculated one from the Alexandria database"}, "values": {"static_permittivity": 12.3, "electronic_permittivity": 4.4, "ionic_permittivity": 7.93, "refractive_index": 2.1, "principal_refractive_indices": [2.097, 2.097, 2.098], "birefringence": 0.001, "reflectance_below_the_gap": 0.126, "electronic_polarisability_Å3_per_formula_unit": 31.7, "static_permittivity_tensor": [[12.3, 0, 0], [0, 12.4, 0], [0, 0, 12.3]], "electronic_permittivity_tensor": [[4.4, 0, 0], [0, 4.4, 0], [0, 0, 4.4]], "born_charges_e": [{"site": "Ba1", "mean": 2.56, "tensor": [[2.58, 0, 0], [0, 2.57, 0], [0, 0, 2.54]]}, {"site": "Ba2", "mean": 2.56, "tensor": [[2.57, -0.03, 0], [-0.03, 2.55, 0], [0, 0, 2.56]]}, {"site": "Sr", "mean": 2.39, "tensor": [[2.37, 0, 0], [0, 2.4, 0], [0, 0, 2.4]]}, {"site": "S1", "mean": -2.5, "tensor": [[-2.48, 0, 0], [0, -2.56, 0], [0, 0, -2.47]]}, {"site": "S2", "mean": -2.54, "tensor": [[-2.57, 0, 0], [0, -2.48, 0], [0, 0, -2.56]]}], "infrared_active_frequencies_cm-1": [67, 67, 81, 84, 84, 112, 144, 146, 151, 151, 152, 179, 179, 200], "permittivity_that_each_adds": [0.0, 0.0, 0.02, 0.02, 0.03, 0.0, 0.05, 0.73, 1.92, 2.3, 1.19, 0.68, 0.7, 0.29], "other_optical_frequencies_cm-1": [83, 157, 160, 190, 192, 225, 245], "highest_polar_longitudinal_frequency_cm-1": 268}, "ground_state": {"method": "r²SCAN+rVV10", "program": "dft", "energy_above_hull_meV_per_atom": 15, "magnetic_order": "none"}, "notes_on_the_results": {"notes": ["Of the 7.93 that the ions add to the mean permittivity, 2.30 comes from the vibration at 151 cm⁻¹ (kinetic energy 80% S and 12% Sr), 1.92 from that at 151 cm⁻¹ (77% S and 14% Sr) and 1.19 from that at 152 cm⁻¹ (51% S and 43% Sr). The lowest vibration that adds 0.1 or more is at 146 cm⁻¹ (58% Ba, 28% S and 13% Sr), and adds 0.73. The polar vibrations' mean frequency, weighted by what each adds and taken over inverse squares, is 156 cm⁻¹.", "The lowest optical vibration's kinetic energy is 85% Ba and 12% S, and the highest one's 100% S.", "The structure's symmetry forbids piezoelectricity."]}, "run_times": {"this_property": ["r²SCAN+rVV10 finite-difference Γ-point phonons with their ground state (8 atoms, 54 k-points): 29 s on 16 vCPUs (Intel Xeon).", "r²SCAN DFPT permittivity and Born charges with their ground state (8 atoms, 54 k-points, further k-points of its own for the field's response): 13 s on 16 vCPUs (AMD EPYC).", "Together these used 11 vCPU-minutes."]}}